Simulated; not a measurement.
{"material": "amorphous Al₅₀Si₅₀ oxynitride with 8% N", "nominal_atomic_percent": {"Al": 18.64, "N": 5.02, "O": 57.71, "Si": 18.64}, "how_its_cells_were_made": "The learned potential PET-MAD-S 1.6 cooled 6 melts of about 102 atoms (starting temperature 3800 to 4200 K) at 85 to 92 K/ps, with its pressure corrected to DFT's, to 45% of their starting temperature, and then to 300 K in a few ps. VASP, in r²SCAN+rVV10 without spin, then relaxed each glass's atoms and volume at 0 K. Springs kept the hot anions from pairing. So fast a quench leaves more disorder than a real glass has, and the composition may really crystallise or unmix.", "cell": "Number 4 of 6. One cell's values scatter about the glass's.", "atoms_in_the_cell": {"Al": 19, "N": 5, "O": 59, "Si": 19}, "structure": {"method": "A learned potential's quench, last relaxed in r²SCAN+rVV10 by our DFT code.", "cubic_cell_side_angstrom": 10.917, "positions_angstrom": {"Al": [[10.63, 9.42, 4.37], [4.76, 4.55, 2.74], [5.06, 0.98, 9.92], [6.93, 9.41, 10.0], [0.12, 2.35, 1.52], [4.76, 2.65, 7.06], [5.15, 10.54, 3.73], [3.62, 3.79, 10.61], [7.18, 1.48, 8.19], [9.8, 8.18, 8.49], [6.44, 8.7, 1.61], [7.02, 5.34, 4.12], [0.75, 10.9, 2.12], [0.75, 8.73, 0.08], [9.35, 9.04, 1.35], [7.3, 7.22, 8.2], [9.79, 1.63, 4.39], [3.75, 9.72, 0.59], [10.31, 6.03, 10.91]], "N": [[3.53, 0.22, 10.42], [1.23, 9.77, 3.45], [6.39, 9.27, 3.34], [9.94, 9.88, 7.64], [6.32, 5.69, 8.17]], "O": [[6.87, 7.07, 1.53], [7.55, 3.27, 10.46], [8.04, 7.18, 4.47], [2.31, 8.81, 0.72], [8.78, 1.87, 8.85], [6.69, 2.05, 1.8], [4.03, 9.71, 7.33], [6.14, 3.73, 3.68], [3.22, 6.14, 5.29], [8.18, 1.94, 3.94], [10.22, 2.8, 5.56], [8.15, 5.15, 2.83], [3.38, 4.54, 1.32], [2.4, 2.7, 10.05], [5.16, 7.87, 5.78], [10.27, 7.71, 0.59], [5.02, 2.63, 10.87], [7.28, 5.19, 5.76], [6.09, 8.53, 8.25], [5.33, 1.71, 8.4], [3.63, 1.4, 6.48], [9.95, 0.01, 5.18], [5.63, 1.21, 4.06], [0.29, 4.5, 7.41], [0.84, 3.77, 2.0], [8.79, 7.24, 7.12], [6.64, 3.02, 7.04], [4.21, 4.28, 7.22], [1.08, 5.78, 0.43], [1.64, 10.45, 6.94], [3.95, 7.0, 7.91], [10.27, 6.39, 9.09], [1.35, 4.26, 5.12], [3.55, 8.04, 3.63], [10.16, 3.99, 9.84], [5.38, 9.09, 0.25], [9.67, 2.1, 0.54], [9.18, 9.14, 3.17], [5.36, 6.1, 3.69], [3.57, 10.29, 4.86], [8.65, 4.54, 7.85], [7.74, 0.55, 6.84], [10.76, 1.29, 2.94], [7.8, 9.46, 0.73], [8.68, 5.54, 0.33], [1.93, 5.85, 3.05], [8.04, 9.37, 5.59], [10.48, 7.98, 5.3], [1.0, 0.51, 9.3], [3.56, 3.96, 3.83], [10.71, 10.05, 0.93], [9.92, 5.46, 5.35], [0.56, 8.85, 9.2], [3.85, 10.24, 2.43], [8.21, 8.23, 9.37], [6.66, 0.19, 9.68], [1.43, 1.17, 0.96], [6.13, 4.62, 1.25], [4.09, 5.13, 9.69]], "Si": [[2.83, 9.47, 3.54], [4.36, 7.05, 4.62], [2.49, 5.01, 4.36], [4.6, 5.5, 8.23], [4.76, 8.28, 7.34], [6.42, 3.1, 0.63], [10.85, 4.22, 5.84], [7.16, 4.55, 7.2], [9.08, 2.74, 10.13], [3.18, 10.8, 6.47], [9.3, 6.92, 5.57], [8.9, 10.48, 6.45], [7.78, 8.8, 4.12], [2.13, 1.14, 10.34], [6.72, 2.21, 3.45], [1.77, 5.02, 1.66], [0.58, 10.27, 8.22], [10.08, 4.87, 8.47], [7.57, 5.65, 1.44]]}}, "density": {"method": "The volume that VASP's r²SCAN+rVV10 gave after the learned potential's quench.", "known_error": "It was 4% from the measured density (root mean square) in 45 oxide glasses and dense films.", "g_per_cm3": 2.63}, "thermal_conductivity": {"method": "Calculated by the harmonic theory of Allen and Feldman, in r²SCAN+rVV10 without spin, by our plane-wave PAW DFT code. That relaxed the cell's atoms again at its volume, to 0.003 eV/Å, and found its force constants by perturbation theory, at 500 eV and Γ. They were interpolated to 4×4×4 wavevectors, with the long-ranged forces of the Born charges. A mode's diffusivity sums its couplings to the others by the heat flux, and we gave that sum's delta function a Gaussian's standard deviation of 1.5 meV, which is four spacings of the lower half of the modes. The modes have Bose–Einstein statistics, and the structure is frozen at every temperature. Anharmonicity, the long free paths of sound waves, any electrons' heat and a film's interfaces are left out.", "known_error": "It usually reads low, and it failed its check on films. For about 55 bulk oxide glasses at room temperature, it gave a median 0.8 of the measured value, and 0.65 to 1.1 for eight in ten. About a quarter of those were measured as diffusivities, which we multiplied by our own heat capacities. For 19 oxide and nitride films the median was 0.8 too, but that range was 0.5 to 1.6, and it predicted the changes between one laboratory's films no better than assuming none. In–Zn and In–Ga–Zn oxides read 0.45 to 0.75, and no oxide of Hf or Zr could be checked. Other temperatures are nearly unchecked, and the cold values can be much lower still, as Si₃N₄'s was at 100 K.", "at_300_k_w_per_m_k": 1.02, "along_x_y_and_z_at_300_k_w_per_m_k": [1.05, 0.976, 1.04], "by_temperature_w_per_m_k": {"100 K": 0.45, "150 K": 0.665, "200 K": 0.822, "250 K": 0.937, "300 K": 1.02, "400 K": 1.14, "500 K": 1.21, "600 K": 1.25}}, "dielectric_response": {"method": "Perturbation theory in r²SCAN+rVV10 by our DFT code, on a shifted 2×2×2 mesh, with the ions' part from the harmonic modes at Γ. One soft mode can dominate that part in a cell.", "known_error": "These weren't themselves checked against measurements. In 356 oxide cells both constants were a median 2% above those of a method in VASP, whose static constant erred by about 25% against measured oxides. That one was 1.6 to 1.8 times too high for five of nine films with much La or Zr, and only 0.4 to 0.6 of the four highest measured constants, those of Nb₂O₅, SrTa₂O₆, LaLuO₃ and a bismuth borate.", "electronic_dielectric_constant": 2.53, "static_dielectric_constant": 5.86, "mean_born_charges_e": {"Al": 2.69, "N": -2.0, "O": -1.72, "Si": 3.17}}, "run_times": ["r²SCAN+rVV10 relaxation, perturbation theory with a field and Allen–Feldman sums in our DFT code (102 atoms): 387 s on 16 vCPUs (AMD EPYC)."]}